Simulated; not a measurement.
{"formula": "C16H24B2P2", "space_group": "P-1", "property": "refractive index and optical absorption", "method": {"name": "r²SCAN+rVV10 by independent particles, moved to HSE06's gap, without excitons, local fields, phonons or spin–orbit coupling", "program": "dft", "known_error": "In our tests on three crystals of molecules or rare-gas atoms the refractive index was 6 to 9% too high, partly because their relaxed cells are denser than the measured ones."}, "notes": ["Local fields, which are strong in a molecule or a molecular ion, would lower the index most along its bonds, and can halve the birefringence.", "The onsets rest on HSE06's gap, which is too narrow in such crystals, and leave out excitons, which lower a real edge and so take back much of that error, or reverse it. In our two tests, that gap lay 0.3 and 0.4 eV above the measured edge of absorption.", "Coordinates of k are in the reciprocal axes of the conventional cell.", "The remaining notes are on the crystal's structure and ground state.", "In a crystal of molecules, the gap in r²SCAN+rVV10 was typically 35 to 45% narrower than by G₀W₀ in our tests."], "values": {"refractive_index_at_long_wavelengths": 1.76, "electronic_permittivity": 3.09, "refractive_index_at_589_nm": 1.79, "refractive_index_at_589_nm_by_polarisation": {"at 50° from b": 1.61, "at 33° from a": 1.86, "at 41° from b": 1.9}, "birefringence_at_long_wavelengths": 0.258, "birefringence_at_589_nm": 0.288, "abbe_number": 29, "onset_of_direct_absorption_at_1_per_μm_eV": 5.18, "onset_above_band_gap_eV": 0.18, "onset_of_direct_absorption_at_10_per_μm_eV": 5.4, "direct_absorption_at_589_nm_per_μm": 0, "efficiency_of_an_ideal_solar_cell_0.5_μm_thick_by_direct_absorption_percent": 0.0}, "structure": {"cell": {"a": 6.721, "b": 7.544, "c": 8.929, "alpha": 99.14, "beta": 109.85, "gamma": 99.81}, "sites": [["C", "2i", 0.0477, 0.25, 0.3777], ["C", "2i", 0.0646, 0.1242, 0.2533], ["C", "2i", 0.0866, 0.0451, 0.8165], ["C", "2i", 0.1206, 0.7939, 0.5671], ["C", "2i", 0.2558, 0.09, 0.761], ["C", "2i", 0.272, 0.9634, 0.636], ["C", "2i", 0.2863, 0.4836, 0.8366], ["C", "2i", 0.4253, 0.677, 0.9351], ["H", "2i", 0.0695, 0.143, 0.9116], ["H", "2i", 0.1353, 0.6987, 0.469], ["H", "2i", 0.1679, 0.3812, 0.4306], ["H", "2i", 0.1981, 0.1578, 0.2126], ["H", "2i", 0.1534, 0.4408, 0.8773], ["H", "2i", 0.2126, 0.4859, 0.7077], ["H", "2i", 0.2194, 0.494, 0.1714], ["H", "2i", 0.2522, 0.7676, 0.2429], ["H", "2i", 0.3233, 0.7766, 0.9218], ["H", "2i", 0.4018, -0.0015, 0.5918], ["H", "2i", 0.4435, 0.637, 0.3924], ["H", "2i", 0.4471, 0.2781, 0.1102], ["B", "2i", 0.3431, 0.6418, 0.2521], ["P", "2i", 0.449, 0.312, 0.8464]], "relaxed_in": "r²SCAN+rVV10", "starting_structure": "a measured one from the Crystallography Open Database"}, "ground_state": {"method": "r²SCAN+rVV10", "program": "dft", "energy_above_hull_meV_per_atom": 151, "magnetic_order": "none"}, "notes_on_the_results": {"notes": ["Every transition is moved up by 0.77 eV, which makes the least direct gap 5.04 eV, as in HSE06. The band gap in HSE06 is 5.00 eV, and without phonons nothing is absorbed between the two.", "The transition across r²SCAN+rVV10's least direct gap, at the zone-boundary point k = (0.5, −0.5, 0), is forbidden or nearly so: its Kane energy 2|p|²/m is under 0.01 eV. The first transition at that point whose mean Kane energy is 1 eV or more lies 0.39 eV higher.", "Some polarisation reaches 1 per μm at 5.12 eV, and at 5.43 eV all of them do, a spread of 0.31 eV. The first polarisation lies at 45° from a and the last at 49° from c, 90° apart.", "Up to 12 eV, the mean ε₂, smoothed by 0.1 eV, has a peak of 5.8 at 6.1 eV."]}, "run_times": {"this_property": ["HSE06 single point with band energies (44 atoms, 18 k-points, bands at 6 k-points): 22 s on 16 vCPUs (AMD EPYC).", "r²SCAN+rVV10 single point with independent-particle optics (44 atoms, 45 k-points, 154 bands, k·p interpolation between the k-points): 25 s on 16 vCPUs (AMD EPYC).", "r²SCAN+rVV10 single point with independent-particle optics (44 atoms, 45 k-points, 1 k-point for the optics, 66 empty bands): 25 s on 16 vCPUs (Intel Xeon).", "Together these used 19 vCPU-minutes."]}}